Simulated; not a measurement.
{"formula": "Na6BaO4", "space_group": "P4_2/nmc", "property": "band gap", "method": {"name": "HSE06, without phonons or spin–orbit coupling, but for the values that name the coupling", "program": "dft", "known_error": "In our tests on 150 semiconductors to which it gave 1 to 4 eV, HSE06 missed the measured gap by 0.3 eV on average, and was up to about 1 eV too narrow in ionic ones."}, "caution": "The crystal's structure or ground state is in some doubt; see the notes after the results.", "values": {"band_gap_eV": 3.05, "gap_type": "indirect", "valence_top_at": "Z", "conduction_bottom_at": "Γ", "least_direct_gap_eV": 3.19, "least_direct_gap_at": "Γ", "band_gap_with_spin_orbit_eV": 3.05}, "structure": {"origin_choice": 2, "cell": {"a": 8.018, "c": 5.617}, "sites": [["Na", "4d", 0.25, 0.25, 0.2314], ["Na", "8f", 0.5356, 0.4644, 0.25], ["Ba", "2a", 0.75, 0.25, 0.75], ["O", "8g", 0.25, 0.0189, 0.4832]], "relaxed_in": "r²SCAN", "starting_structure": "a calculated one from the Materials Project"}, "ground_state": {"method": "r²SCAN", "program": "dft", "energy_above_hull_meV_per_atom": 32, "band_gap_eV": 2.18, "magnetic_order": "none"}, "notes_on_the_results": {"notes": ["Spin–orbit coupling doesn't change the gap in r²SCAN on this structure, and so is taken not to change HSE06's.", "The remaining notes are on the crystal's structure and ground state.", "Learned potentials relaxed some other structures of this formula and put them higher, and DFT didn't calculate them, so one may still be lower."]}, "run_times": {"this_property": ["HSE06 single point with band energies (22 atoms, 36 k-points, bands at 5 k-points): 26 s on 16 vCPUs (Intel Xeon).", "r²SCAN+SOC single point with band energies (22 atoms, 24 k-points, with a search for the band edges over many further k-points): 29 s on 16 vCPUs (Intel Xeon).", "Together these used 15 vCPU-minutes.", "Of these, the runs added for a study of the band edges with spin–orbit coupling (methods run: r²SCAN+SOC) used 7.7 vCPU-minutes.", "A calculation may also rest on runs that weren't added for it."]}}